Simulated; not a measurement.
{"molecule": "Cr(CO)5(PH3)", "what": "The cross section and rate for the ionisation of pentacarbonyl(phosphine)chromium by electrons, with its polarisability, in the gas", "formula": "C5H3CrO5P", "ligands": {"CO": "carbonyl", "PH3": "phosphine"}, "about": "Each species is calculated as one molecule in vacuum, in its lowest form found. Molecules are chosen to fill series, and some have never been made.", "series": ["The ions of M(CO)5(PH3), in the gas", "The ions of Cr(CO)5L (L neutral), in the gas"], "method": {"structure": "The lowest form found of the neutral, a singlet, from starts that the learned potential OrbMol-v2 proposed. It was relaxed in ωB97X-D3(BJ), in PySCF.", "cross_section": "The binary-encounter-Bethe (BEB) model of Kim and Rudd (Phys. Rev. A 50, 3954), a formula with no fitted constant, on the binding and kinetic energies of Hartree–Fock orbitals from PySCF 2.15.1. Those are in def2-TZVP. The level with the largest share (98%) of the orbital that ωB97X-D3(BJ)'s ion lacks is moved to ωB97M-V's vertical ionisation energy, as is any that lies above that, and the others keep Hartree–Fock's energies, which are often too deep. The rates depend strongly on those levels, so they're rougher than the peak. It's the total over all the ions that a collision gives, but leaves out excitation followed by autoionisation. Orbitals of like energies are listed together. Atoms beyond Ne have that basis uncontracted, and SBKJC core potentials, after Huo and Kim (Chem. Phys. Lett. 319, 576). Ionisation from those cores is left out.", "on_G₀W₀'s_levels": "The same sum, on ωB97X-D3(BJ)'s orbitals in that basis, with their binding energies from PySCF's G₀W₀ (density-fitted, by analytic continuation), and with no level moved. Each estimates a band of the photoelectron spectrum, without spin–orbit coupling, though beyond about 20 eV a real band often breaks up into satellites. Levels that DFT puts deeper than 40 eV only keep DFT's energies, and are marked so. A level's make-up is Löwdin's, in the free atoms' orbitals.", "dipole_and_polarisability": "ωB97M-V without its VV10 term, in PySCF, with all electrons in x2c-TZVPPall and diffuse functions. The polarisability is the electronic part alone, from the dipole in small static fields."}, "checks_against_measurements": ["On 1 measured peak cross section of a transition metal's compound, BEB on Hartree–Fock's levels is off by 0.30 Å² (2.0%), but that is too few to judge. BEB on G₀W₀'s levels is off by 9.7%.", "The rates, and the cross sections away from the peak, aren't checked.", "On 23 measured first photoelectron bands of transition metals' compounds (mostly closed shells), G₀W₀ is off by a mean of 0.25 eV (2.6%) and at most 0.7 eV, which passes the limit of 5% that was set beforehand. Their deeper levels aren't checked.", "On 16 measured polarisabilities (of hydrides, halides, three metallocenes and OsO4), ωB97M-V is off by a mean of 0.31 Å³ (3.6%), which passes the limit of 6% that was set beforehand, as do its trends. It had no case like this one, so this counts as unchecked."], "doubts": ["Some of these results are doubtful; see the notes after them."], "vertical_ionisation_energy_eV": {"ωB97M-V": 7.75, "PBE0-D3(BJ)": 8.0, "r²SCAN-D4": 8.19, "B2GP-PLYP-D3(BJ)": 8.83}, "Hartree–Fock_orbitals_[binding_eV,kinetic_eV,electrons]": [[9.0, 86.3, 2], [9.3, 92.5, 4, "moved to the ionisation energy"], [12.5, 25.1, 2], [15.3, 26.8, 4], [16.1, 55.4, 2], [16.2, 48.1, 4], [16.5, 55.0, 2], [17.0, 54.1, 8], [17.7, 49.3, 12], [19.3, 53.1, 2], [21.7, 70.2, 8], [22.7, 52.9, 2], [24.7, 12.3, 2], [40.8, 77.3, 10], [61.1, 83.2, 6], [96.2, 45.8, 2], [309.4, 436.2, 10], [561.8, 794.4, 10]], "BEB_cross_section_Å²": {"8 eV": 0.0521, "10 eV": 0.585, "12 eV": 1.18, "15 eV": 2.17, "20 eV": 5.15, "30 eV": 11.6, "50 eV": 17.9, "70 eV": 20.0, "100 eV": 20.5, "200 eV": 17.5, "500 eV": 11.0, "1000 eV": 6.82}, "its_peak": {"eV": 92, "Å²": 20.5}, "BEB_rate_coefficient_for_Maxwellian_electrons_m³_per_s": {"kT = 2 eV": {"value": 6.5e-16, "with_the_methods'_highest_and_lowest_ionisation_energies": [4e-16, 6.5e-16]}, "kT = 3 eV": {"value": 3.9e-15, "with_the_methods'_highest_and_lowest_ionisation_energies": [2.9e-15, 3.9e-15]}, "kT = 5 eV": {"value": 2.2e-14, "with_the_methods'_highest_and_lowest_ionisation_energies": [1.9e-14, 2.2e-14]}, "kT = 10 eV": {"value": 1.2e-13, "with_the_methods'_highest_and_lowest_ionisation_energies": [1.1e-13, 1.2e-13]}}, "on_G₀W₀'s_levels": {"G₀W₀_levels_[binding_eV,kinetic_eV,electrons,make-up]": [[7.8, 92.2, 4, "67% Cr 3d"], [7.9, 90.8, 2, "63% Cr 3d, 25% O 2p"], [11.6, 29.1, 2, "58% P 3p"], [13.7, 44.3, 4, "28% C 2s, 21% O 2p"], [14.0, 60.5, 2, "27% C 2s, 24% O 2p"], [14.4, 61.8, 2, "33% Cr 3d, 26% C 2s"], [14.7, 34.3, 4, "30% P 3p, 27% H 1s"], [15.3, 55.0, 8, "70% O 2p, 27% C 2p"], [15.8, 49.8, 12, "56% O 2p, 33% C 2p"], [16.5, 57.2, 2, "50% O 2p"], [18.6, 70.4, 8, "54% O 2p, 20% O 2s"], [19.3, 51.3, 2, "30% C 2s, 22% O 2p"], [22.0, 11.1, 2, "55% P 3s, 34% H 1s"], [34.4, 78.5, 10, "57% O 2s"], [52.8, 82.8, 6, "98% Cr 3p", "DFT's"], [82.8, 45.5, 2, "94% Cr 3s", "DFT's"], [282.9, 435.4, 10, "99% C 1s", "DFT's"], [525.1, 793.7, 10, "100% O 1s", "DFT's"]], "BEB_cross_section_Å²": {"8 eV": 0.0533, "10 eV": 0.718, "12 eV": 1.39, "15 eV": 2.7, "20 eV": 7.19, "30 eV": 14.7, "50 eV": 21.5, "70 eV": 23.7, "100 eV": 23.9, "200 eV": 20.2, "500 eV": 12.5, "1000 eV": 7.74}, "its_peak": {"eV": 88, "Å²": 24.1}, "BEB_rate_coefficient_for_Maxwellian_electrons_m³_per_s": {"kT = 2 eV": 8.1e-16, "kT = 3 eV": 5e-15, "kT = 5 eV": 2.9e-14, "kT = 10 eV": 1.5e-13}, "agreement": "Its first level, at 7.76 eV, is within 1% of ωB97M-V's vertical ionisation energy. Its peak is 17% above that on Hartree–Fock's levels, and its rate at kT = 3 eV is 28% above theirs."}, "in_ωB97M-V": {"dipole_moment_D": 3.31, "mean_polarisability_Å³": 20.2}, "atoms_in_ωB97X-D3(BJ)_Å": "Cr 0.000 0.000 0.000; C -1.675 0.039 0.893; O -2.676 0.056 1.444; C -0.764 0.781 -1.526; O -1.230 1.258 -2.457; C -0.391 -1.734 -0.664; O -0.621 -2.782 -1.061; C 1.694 -0.061 -0.851; O 2.717 -0.099 -1.364; C 0.415 1.714 0.700; O 0.671 2.744 1.127; P 0.955 -0.961 1.860; H 1.593 -2.215 1.747; H 1.996 -0.289 2.538; H 0.167 -1.261 2.993", "notes_on_the_results": {"doubts": ["The double hybrid lies 0.64 eV outside the other functionals' range for the vertical ionisation energy. Either side may be wrong, as where one determinant describes a species badly."]}, "run_times": ["ωB97X-D3(BJ) relaxations of a neutral species, with its vibrations, and its single points in four functionals and with spin–orbit coupling, and its ions at that structure, its Hartree–Fock orbitals and its dipole in small fields, in PySCF (15 atoms): 1,452 s on 16 vCPUs (AMD EPYC).", "ωB97X-D3(BJ) single points of a neutral and its cation, with the neutral's Hartree–Fock orbitals and G0W0 levels, in PySCF (15 atoms): 378 s on 16 vCPUs (AMD EPYC)."]}